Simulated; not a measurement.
{"formula": "Ba3Ga2N4", "space_group": "Pnna", "property": "surface energy and band edges", "of": {"face": "(0 0 1)", "termination": "3 Ba, with 2 N at 0.39 Å beneath it as cut"}, "method": {"name": "r²SCAN on a slab, with HSE06 for the band edges that are marked so", "program": "dft", "known_error": "In our tests on ten faces, ionisation energies were on average 0.4 eV off in HSE06 and 0.8 in r²SCAN, and up to 1.1 and 1.7 too low (MgO), and seven faces' affinities 0.3 and 0.4 eV off on average, and up to 0.9 and 1.2; the surface energy is untested."}, "notes": ["The band edges are the crystal's own, and leave out the face's states in the gap.", "The cut breaks 18.4 Ba–N (2.73 to 3.37 Å) bonds per nm², for the two new faces together.", "The slab is bare and stoichiometric. A learned potential (PET-OMat) chose its cut and starting positions, from which r²SCAN relaxed it, with its middle held. A reconstruction may have been missed.", "The remaining notes are on the crystal's structure and ground state.", "The gap in r²SCAN is typically 20 to 30% too narrow, by our tests."], "caution": "Some of these results are doubtful; see the notes after them.", "structure": {"cell": {"a": 6.209, "b": 10.491, "c": 10.063}, "sites": [["Ba", "4c", 0.25, 0, 0.094], ["Ba", "8e", 0.1103, 0.1557, 0.413], ["Ga", "4c", 0.25, 0, 0.7701], ["Ga", "4d", 0.6638, 0.25, 0.25], ["N", "8e", 0.0217, 0.0963, 0.6716], ["N", "8e", 0.1406, 0.647, 0.6282]], "relaxed_in": "r²SCAN", "starting_structure": "a measured one from the Crystallography Open Database", "slab": {"atoms": 108, "thickness_A": 30.2, "surface_cell": {"a": 6.21, "b": 10.49, "gamma": 90.0}}}, "values": {"surface_energy_J_per_m2": 0.71, "ionisation_energy_eV": 2.06, "electron_affinity_eV": 0.03, "ionisation_energy_hse06_eV": 2.41, "electron_affinity_hse06_eV": -0.22, "gap_at_face_eV": 1.14, "empty_surface_states_below_conduction_bottom_eV": 0.89, "tensile_surface_stress_averaged_over_directions_N_per_m": 1.5, "outer_atoms_move_out_from_slab_middle_A": {"Ba": {"least": -0.15, "greatest": 0.03}}}, "ground_state": {"method": "r²SCAN", "program": "dft", "energy_above_hull_meV_per_atom": 0, "magnetic_order": "none"}, "notes_on_the_results": {"notes": ["The lowest of the face's empty states lies only 0.93 eV under the vacuum level, and so may reach well outside the face."]}, "run_times": {"this_property": ["The learned potential PET-OMat, first guess at the structure, which DFT may not use (36 atoms): 10 s on 4 vCPUs (AMD EPYC).", "The learned potential PET-OMat, screening and relaxations of candidate slabs, 5 runs: from 59 s (at most 128 atoms, 1 face) to 6.8 min (at most 128 atoms, 12 faces) on 16 vCPUs, summing to 16 min.", "r²SCAN relaxation in a fixed cell (108 atoms, 4 k-points, cell with vacuum, 6 steps): 6 s on one H100 GPU.", "r²SCAN relaxation in a fixed cell (108 atoms, 4 k-points, cell with vacuum, 7 steps): 96 s on 16 vCPUs (AMD EPYC).", "r²SCAN single point (108 atoms, 9 k-points, cell with vacuum): 5 s on one H100 GPU.", "r²SCAN single point, 4 runs: from 21 s (36 atoms, 24 k-points) to 2.3 min (108 atoms, 4 k-points, cell with vacuum) on 4 vCPUs (Intel Xeon), summing to 4.7 min.", "r²SCAN relaxation in a fixed cell, 4 runs (cell with vacuum): from 35 s (72 atoms, 6 k-points, 6 steps) to 6.6 min (180 atoms, 4 k-points, 8 steps) on 16 vCPUs, summing to 13 min.", "r²SCAN single point, 15 runs: from 24 s (72 atoms, 4 k-points, cell with vacuum) to 13 min (108 atoms, 36 k-points, cell with vacuum) on 16 vCPUs (Intel Xeon), summing to 49 min.", "r²SCAN single point, 2 runs (36 atoms): 36 s (24 k-points) and 36 s (32 k-points) on 4 vCPUs (Intel Xeon).", "r²SCAN single point with band energies, 3 runs (cell with vacuum): from 3.7 min (108 atoms, 8 k-points, bands at 17 k-points) to 10 min (180 atoms, 9 k-points, bands at 14 k-points) on 16 vCPUs (Intel Xeon), summing to 23 min.", "r²SCAN single point with band energies, 2 runs (36 atoms, bands at 1 k-point): 29 s (12 k-points) and 31 s (16 k-points) on 4 vCPUs (Intel Xeon).", "HSE06 single point with band energies (36 atoms, 16 k-points, bands at 1 k-point): 49 s on 32 vCPUs (AMD EPYC).", "HSE06 single point, 3 runs (cell with vacuum): from 3.6 min (72 atoms, 4 k-points) to 9.0 min (108 atoms, 4 k-points) on 16 vCPUs (Intel Xeon), summing to 19 min.", "Together these used 33 vCPU-hours and 11 s of an H100.", "These runs were for 6 cuts of its faces together."]}}